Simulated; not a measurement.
{"formula": "AgCuF3", "space_group": "C2/c", "property": "band gap and magnetic moments under pressure", "method": {"name": "r²SCAN, from cells of slightly less and more volume with the shape and atoms relaxed, at 0 K", "program": "dft", "known_error": "In our tests of r²SCAN on nine mostly stiff crystals without moments, the gap's dE/d ln V was on average 1.0 eV from the measured one and its dE/dP 7 meV per GPa, though a soft crystal's error per GPa can be many times that, and those tests say nothing of a magnet's slopes."}, "notes": ["The remaining notes are on the crystal's structure and ground state.", "r²SCAN can choose the wrong magnetic order, or give one to a crystal that really has none."], "caution": "Some of these results are doubtful; see the notes after them.", "structure": {"cell": {"a": 9.457, "b": 5.813, "c": 5.581, "beta": 125.6}, "sites": [["Ag", "4e", 0, 0.2423, 0.25], ["Cu", "4c", 0.25, 0.25, 0], ["F", "4e", 0, 0.8016, 0.25], ["F", "8f", 0.2303, 0.4208, 0.694]], "relaxed_in": "r²SCAN", "starting_structure": "a calculated one from the Materials Project"}, "values": {"gap_slope_with_pressure_meV_per_GPa": -57.9, "gap_slope_with_log_volume_eV": 4.08, "least_direct_gap_slope_with_log_volume_eV": 4.02, "log_moment_slope_with_log_volume": 0.1, "hydrostatic_bulk_modulus_GPa": 70.4}, "ground_state": {"method": "r²SCAN", "program": "dft", "energy_above_hull_meV_per_atom": 0, "band_gap_eV": 1.34, "magnetic_order": "antiferromagnetic", "kind_of_order_is_decided_in_this_method": false}, "notes_on_the_results": {"notes": ["With 2% less and more volume (steps of 0.02 in ln V), and the shape and atoms relaxed, in the same magnetic order, the pressure changes by +1.53 and −1.29 GPa, which is a bulk modulus of 70.4 GPa. Each 1% of volume changes a by 0.26%, b by 0.54% and c by 0.41%, and the angles too.", "The r²SCAN gap changes by −80 meV when squeezed and by +83 meV when stretched, so dE/d ln V is 4.08 eV and dE/dP is −57.9 meV per GPa.", "The least direct gap changes by −78 meV when squeezed and by +83 meV when stretched, so its dE/d ln V is 4.02 eV and its dE/dP is −57.1 meV per GPa.", "The integral of the spin density's size, which is 0.19 μB per atom, changes by −0.22% when squeezed and by +0.18% when stretched, so d ln m/d ln V is 0.10.", "Its elastic constants didn't settle whether the structure is mechanically stable, and these results are for it with its symmetry kept.", "The remaining notes are on the crystal's structure and ground state.", "The crystal's relaxation began in space group R-3c with 10 atoms in the primitive cell, and didn't keep that symmetry.", "The magnetic order is undecided, since the states that were compared may fill their orbitals differently.", "Against the structure on which the magnetic orders were first compared, the lowest one's relaxation strains the crystal by up to 4.0% and shifts atoms by up to 0.28 Å.", "Without a U, the gap in r²SCAN of a compound with moments on an open d shell can be several times too narrow."]}, "run_times": {"this_property": ["r²SCAN relaxation in a fixed cell, 9 runs (20 atoms, 150 k-points, spin-polarised): from 22 s (1 step) to 51 s (4 steps) on 16 vCPUs (AMD EPYC), summing to 5.3 min.", "r²SCAN single point with band energies, 3 runs (20 atoms, 150 k-points, bands at 63 k-points, spin-polarised): 22 to 26 s each on 16 vCPUs (AMD EPYC), summing to 72 s.", "Together these used 1.7 vCPU-hours."]}}